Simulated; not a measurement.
{"material": "amorphous Ta₇₄Bi₁₄Ti₁₂ oxide", "family": "optical oxide films and glasses", "design": {"base": "Ta", "second": "Bi", "second_percent": 14, "third": "Ti", "third_percent": 12, "fourth": null, "fourth_percent": 0}, "nominal_atomic_percent": {"Bi": 4.24, "O": 69.7, "Ta": 22.42, "Ti": 3.64}, "method": "One cell of this glass, which learned potentials quenched from the melt and DFT then relaxed. One cell's values scatter about the glass's. Springs kept the hot anions from pairing. So fast a quench leaves more disorder than a real glass has, and the composition may really crystallise or unmix. VASP then calculated the cells in r²SCAN+rVV10 at one k-point, without spin. A cell counts as relaxed if no force is over 0.15 eV/Å. A learned potential proposes how the ions follow a strain or a field, and directions in which it slides are pinned. That can leave one cell's modulus a fifth too high. The moduli are Voigt's averages, an upper bound. Neighbours are counted within 1.32 times the cation's usual distance to its three nearest anions, and their means are over the cations. The mean bond length averages each kind of bond's median. The formation energy is from the elements' crystals and molecules, whose runs had their own cutoff and k-meshes, with no correction. The electrons' responses are plain r²SCAN's. The spectrum is of independent electrons on a finer mesh, with the empty bands raised by HSE06's shift. Tauc's line is fitted where α is 30,000 to 200,000 per cm, and no gap is given where it ends well below the cells' lowest transitions. The index is at 633 nm, from ε∞ in a finite field, with that spectrum's dispersion.", "check_against_measurements": {"summary": "Against measurements on dense films and bulk glasses of oxides and oxynitrides, this method's mean error, and its root-mean-square error in a change, were: density 1% low and 5% (45 cases); Young's modulus 18% low and 21% (29 cases); index 1% high and 3% (34 cases); dielectric constant κ 3% low and 37% (76 cases); Tauc gap 13% low and 23% (31 cases, and 1 with no value). Over amorphous materials of all sorts, they were 1% high and 2% for 50 bond lengths, and 1% high and 13% for 53 coordination numbers. No formation energy or thermal conductivity was compared.", "properties": {"density": {"bar": "met", "least_change_taken_as_resolved": "12%"}, "Young's modulus": {"bar": "missed, with an error in a change of 21% (23% among films), against a bar of 11% and 64% for predicting no change", "least_change_taken_as_resolved": "26%"}, "refractive index": {"bar": "missed, with an error in a change of 4.1% among films, against a bar of 3.5% and 19% for predicting no change", "least_change_taken_as_resolved": "7%"}, "dielectric constant κ": {"bar": "missed, with an error in a change of 37% (45% among films), against a bar of 15% and 90% for predicting no change", "least_change_taken_as_resolved": "57%"}, "Tauc gap": {"bar": "missed, with an error in a change of 23%, against a bar of 9% and 39% for predicting no change", "least_change_taken_as_resolved": "26%"}, "mean bond length": {"bar": "missed, with an error in a change of 2.7% among films, against a bar of 2% and 22% for predicting no change", "least_change_taken_as_resolved": "4%"}, "mean coordination number": {"bar": "missed, with an error in a change of 13% (15% among films), against a bar of 10% and 69% for predicting no change", "least_change_taken_as_resolved": "17%"}}}, "atoms_in_the_cell": {"Bi": 4, "O": 69, "Ta": 22, "Ti": 4}, "density_g_per_cm3": 7.684, "youngs_modulus_gpa": 110.721, "mean_coordination": 5.833, "mean_bond_length_angstrom": 2.02, "formation_energy_ev_per_atom": -2.913, "static_dielectric_constant": 25.447, "refractive_index": 2.226, "tauc_gap_ev": 4.272, "bulk_modulus_gpa": 70.724, "shear_modulus_gpa": 44.679, "electronic_dielectric_constant": 4.727, "hse06_gap_between_levels_at_gamma_ev": 4.272, "failures": [], "structure_from_the_learned_potential": {"cubic_cell_side_angstrom": 11.115, "positions_angstrom": {"Bi": [[10.236, 4.694, 5.935], [9.804, 1.497, 11.111], [6.706, 1.672, 7.039], [6.76, 9.264, 0.034]], "O": [[1.201, 6.272, 1.831], [10.391, 6.68, 9.984], [1.307, 3.806, 5.637], [2.116, 7.507, 10.292], [5.758, 3.503, 7.88], [3.886, 6.864, 0.705], [2.497, 0.903, 0.598], [3.25, 5.659, 5.963], [8.32, 2.045, 2.138], [1.933, 2.501, 8.237], [4.928, 0.775, 7.65], [1.195, 2.912, 10.735], [9.702, 10.943, 3.198], [3.5, 6.199, 3.357], [10.051, 4.713, 1.0], [0.163, 8.77, 3.423], [10.795, 2.834, 7.347], [7.708, 8.562, 4.106], [2.854, 10.896, 9.211], [6.414, 10.283, 8.921], [2.834, 9.318, 1.776], [0.416, 8.945, 9.14], [9.618, 6.711, 2.757], [0.318, 0.831, 9.649], [3.704, 3.548, 4.15], [11.105, 5.391, 7.772], [4.992, 1.681, 2.446], [10.989, 2.021, 1.823], [7.482, 8.029, 6.929], [10.533, 10.827, 0.706], [0.153, 7.751, 6.998], [2.493, 1.448, 2.911], [6.816, 6.157, 3.507], [8.201, 8.474, 9.582], [4.929, 6.643, 7.913], [7.037, 5.445, 6.377], [2.032, 8.078, 5.324], [4.603, 8.578, 9.692], [6.31, 2.556, 0.26], [4.094, 9.322, 6.945], [1.347, 4.01, 2.857], [0.33, 8.499, 0.786], [7.023, 11.023, 3.163], [9.375, 10.629, 8.184], [8.584, 1.344, 4.88], [2.893, 1.534, 5.738], [0.154, 1.62, 4.714], [5.548, 4.8, 1.495], [7.681, 0.129, 0.314], [1.683, 5.263, 9.391], [8.549, 8.852, 1.521], [0.85, 0.086, 6.983], [3.294, 3.642, 1.084], [6.07, 7.898, 1.859], [9.96, 3.866, 9.749], [2.627, 7.337, 8.008], [3.93, 2.375, 10.002], [9.311, 6.819, 5.354], [0.496, 5.968, 4.485], [5.762, 1.893, 5.223], [4.067, 10.865, 3.798], [7.297, 10.578, 6.257], [9.903, 3.838, 3.644], [7.968, 6.3, 0.702], [5.268, 7.512, 5.294], [9.758, 9.49, 5.441], [4.965, 5.204, 9.915], [7.735, 5.327, 9.216], [5.183, 10.802, 0.94]], "Ta": [[9.151, 5.482, 10.534], [0.6, 3.801, 8.928], [1.756, 2.6, 1.56], [6.719, 1.109, 1.664], [4.974, 6.36, 2.218], [10.272, 9.493, 1.927], [6.222, 5.237, 8.089], [2.003, 7.735, 1.031], [3.513, 7.552, 6.231], [7.111, 7.088, 5.287], [7.9, 9.457, 8.068], [2.443, 4.85, 4.482], [3.614, 11.039, 1.965], [0.772, 7.085, 8.684], [8.203, 10.45, 4.602], [10.882, 7.971, 5.153], [4.834, 3.659, 11.094], [1.107, 1.845, 6.339], [10.818, 5.282, 2.602], [4.166, 1.651, 4.336], [4.456, 10.289, 8.434], [9.78, 1.872, 3.527]], "Ti": [[7.871, 7.205, 2.296], [2.363, 1.474, 9.826], [0.067, 10.569, 8.504], [3.888, 6.951, 9.572]]}}, "structure_relaxed_by_dft": {"cubic_cell_side_angstrom": 10.972, "positions_angstrom": {"Bi": [[10.045, 4.484, 6.024], [9.669, 1.429, 10.904], [6.727, 1.734, 6.84], [6.831, 9.079, 10.644]], "O": [[0.906, 5.881, 1.426], [10.301, 6.543, 10.008], [1.179, 3.794, 5.585], [2.143, 7.398, 10.34], [5.492, 3.403, 7.75], [3.985, 6.754, 0.758], [2.466, 0.845, 0.603], [3.157, 5.522, 5.858], [8.265, 1.886, 2.024], [2.052, 2.466, 8.124], [4.929, 0.778, 7.389], [1.26, 2.863, 10.595], [9.506, 10.755, 3.293], [2.973, 6.336, 3.048], [9.454, 4.544, 1.127], [0.078, 8.876, 3.755], [10.712, 2.722, 7.345], [7.605, 8.451, 3.978], [3.053, 10.719, 9.052], [6.505, 10.092, 8.609], [2.919, 9.073, 1.909], [0.423, 8.857, 9.274], [9.566, 6.863, 2.649], [0.493, 0.767, 9.563], [3.613, 3.663, 3.93], [0.079, 5.343, 7.74], [4.904, 1.826, 2.209], [10.81, 2.028, 1.785], [6.916, 7.986, 6.657], [10.434, 10.65, 0.801], [0.035, 7.756, 7.101], [2.456, 1.383, 2.893], [6.911, 6.018, 3.361], [8.258, 8.251, 9.023], [4.747, 6.466, 7.752], [6.893, 5.25, 6.27], [1.895, 7.877, 5.379], [4.659, 8.445, 9.505], [6.418, 2.72, 0.262], [4.24, 9.129, 6.603], [1.149, 3.936, 2.888], [0.559, 8.341, 1.169], [6.82, 10.954, 3.061], [9.286, 10.696, 8.211], [8.394, 1.401, 4.843], [2.923, 1.644, 5.606], [0.15, 1.568, 4.674], [5.368, 4.808, 1.803], [7.575, 0.169, 0.064], [1.884, 5.229, 9.289], [8.451, 8.852, 1.396], [0.957, 10.969, 6.893], [3.133, 3.752, 1.138], [5.94, 7.856, 1.919], [9.954, 3.803, 9.695], [2.574, 7.399, 7.95], [4.002, 2.384, 10.06], [9.055, 6.663, 5.352], [0.344, 5.946, 4.426], [5.75, 2.115, 5.041], [4.187, 10.83, 3.739], [7.08, 10.559, 6.116], [9.622, 3.801, 3.712], [7.747, 6.419, 0.501], [5.041, 7.047, 4.704], [9.287, 9.247, 5.832], [4.981, 5.155, 9.891], [7.661, 5.109, 9.005], [5.169, 10.639, 0.868]], "Ta": [[8.972, 5.361, 10.387], [0.765, 3.766, 8.881], [1.724, 2.552, 1.564], [6.592, 1.109, 1.444], [4.958, 6.417, 2.618], [10.193, 9.304, 1.998], [6.039, 5.084, 8.004], [2.169, 7.312, 1.296], [3.468, 7.389, 6.168], [7.078, 6.846, 5.199], [8.069, 9.337, 7.542], [2.252, 4.838, 4.365], [3.596, 10.809, 1.931], [0.797, 7.039, 8.74], [7.941, 10.314, 4.419], [10.705, 7.813, 5.239], [4.818, 3.73, 0.228], [1.148, 1.763, 6.273], [10.496, 5.201, 2.543], [4.163, 1.774, 4.175], [4.589, 10.108, 8.13], [9.61, 1.867, 3.495]], "Ti": [[7.757, 7.231, 2.143], [2.522, 1.397, 9.697], [0.112, 10.411, 8.444], [3.838, 6.864, 9.569]]}}, "run_times": ["melt and quench on the learned potential PET-MAD-S 1.6 (with VASP's single points, to correct its pressure), 6 runs (96 to 102 atoms): 7,610 to 13,563 s each on 4 vCPUs (AMD EPYC).", "r²SCAN+rVV10 relaxation in VASP, 6 runs (96 to 102 atoms): 1,304 to 4,322 s each on 16 vCPUs (AMD EPYC).", "r²SCAN response to a field in VASP, 4 runs (99 to 102 atoms): 1,318 to 4,580 s each on 16 vCPUs (AMD EPYC, Intel Xeon).", "r²SCAN response to a field in VASP (again, by damped steps, as the Born charges had missed their sum rule), 3 runs (99 atoms): 2,343 to 7,143 s each on 16 vCPUs (AMD EPYC, Intel Xeon).", "r²SCAN+rVV10 force constants in VASP, 4 runs (99 to 102 atoms): 626 to 1,201 s each on 16 vCPUs (AMD EPYC).", "r²SCAN+rVV10 elastic constants in VASP, 6 runs (96 to 102 atoms): 932 to 1,418 s each on 16 vCPUs (AMD EPYC, Intel Xeon).", "HSE06 levels in VASP, 4 runs (99 to 102 atoms): 244 to 375 s each on 16 vCPUs (AMD EPYC).", "r²SCAN optical spectrum in VASP, 4 runs (99 to 102 atoms): 758 to 1,109 s each on 16 vCPUs (AMD EPYC)."]}